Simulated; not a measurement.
{"formula": "Na2MgInF7", "space_group": "Pnma", "property": "effective masses", "method": {"name": "r²SCAN without spin–orbit coupling or phonons, as the bare bands' conductivity masses, averaged over each edge's carriers at 300 K", "program": "The DFT code and BoltzTraP2 26.3.1", "known_error": "We have no test on bands as narrow as its holes', whose masses depend strongly on the functional, and whose real carriers often hop as small polarons, while in our tests the electrons' masses of 12 semiconductors were 8% off HSE06's."}, "notes": ["A carrier's mass is the harmonic mean over directions.", "The distance to the next band is the least at one k-point, among the states within 0.1 eV of the edge.", "Coordinates of k are in the reciprocal axes of the conventional cell.", "The remaining notes are on the crystal's structure and ground state.", "The gap of a halide in r²SCAN is typically 25 to 35% too narrow, by our tests."], "caution": "Some of these results are doubtful; see the notes after them.", "values": {"electron_mass_mₑ": 0.63, "electron_masses_by_direction_mₑ": {"along b": 0.62, "along a": 0.62, "along c": 0.64}, "electron_density_of_states_mass_mₑ": 0.62, "effective_density_of_conduction_states_at_300_K_per_cm3": 1.2e+19, "conduction_bottom_at": "Γ", "distance_to_the_next_conduction_band_eV": 0.99, "hole_mass_mₑ": 14, "hole_masses_by_direction_mₑ": {"along a": 8.4, "along c": 15, "along b": 34}, "hole_density_of_states_mass_mₑ": 17, "effective_density_of_valence_states_at_300_K_per_cm3": 1.7e+21, "valence_top_at": "zone-boundary point k = (0, 0.5, 0.5)", "distance_to_the_next_valence_band_eV": 0.0}, "structure": {"cell": {"a": 10.229, "b": 7.282, "c": 7.459}, "sites": [["Na", "4a", 0, 0, 0], ["Na", "4c", 0.232, 0.25, 0.2584], ["Mg", "4b", 0, 0, 0.5], ["In", "4c", 0.2263, 0.25, 0.7321], ["F", "4c", 0.0661, 0.25, 0.4872], ["F", "4c", 0.1367, 0.25, 0.9836], ["F", "4c", 0.3451, 0.25, 0.5101], ["F", "8d", 0.1248, -0.007, 0.704], ["F", "8d", 0.1353, 0.5538, 0.3207]], "relaxed_in": "r²SCAN", "starting_structure": "a measured one from the Crystallography Open Database"}, "ground_state": {"method": "r²SCAN", "program": "dft", "energy_above_hull_meV_per_atom": 0, "magnetic_order": "none"}, "notes_on_the_results": {"notes": ["Two bands meet at the valence top, to within 5 meV.", "HSE06 puts the valence top at Γ, so the holes' masses may differ from these.", "The remaining notes are on the crystal's structure and ground state.", "The crystal's relaxation moved far from the starting structure."]}, "run_times": {"this_property": ["r²SCAN single point with band energies, 5 runs (44 atoms, 24 k-points): from 14 s (bands at 26 k-points) to 74 s (bands at 320 k-points) on 16 vCPUs (AMD EPYC), summing to 3.8 min.", "BoltzTraP2, band interpolation and Boltzmann transport (44 atoms, 25 bands, 240 irreducible k-points): 6 s on 4 vCPUs (Intel Xeon).", "Together these used 60 vCPU-minutes."]}}